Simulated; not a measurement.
{"formula": "TlTmSe2", "space_group": "R-3m", "property": "Seebeck coefficient against doping and temperature", "of": {"carriers": "electrons"}, "method": {"name": "Boltzmann equation at a constant relaxation time, on HSE06's bands without spin–orbit coupling, as our own script fitted them to its levels and r²SCAN's", "program": "Our DFT code and BoltzTraP2 26.3.1", "known_error": "In our only tests with gaps over 1 eV in r²SCAN, on three oxides and TiCoSb, whose gaps reach 2.2 eV, it fell short of all 14 measured coefficients, typically by a third. Those tests were with spin–orbit coupling."}, "notes": ["BoltzTraP2 interpolated the bands from 244 k-points that symmetry leaves distinct, and misses further points near the edges by about 1 meV.", "Each mass is that of one parabolic band with as many electrons and the same conductivity or Seebeck coefficient.", "The values without an axis are for grains of all orientations side by side.", "While one sign of carrier conducts, the coefficient depends on how the relaxation time changes with energy, and not on its length. The second set of values has scattering in proportion to the density of states, which in doped crystals missed measurements by more, nearly always falling short, and sometimes had the wrong sign.", "Doping only moves the Fermi level in the static crystal's bands, which is crude at 10²¹ per cm³. Phonon drag and polarons are left out, and whether the crystal can be so doped or so heated isn't calculated.", "The remaining notes are on the crystal's structure and ground state.", "Tm is calculated as trivalent, with its 4f electrons held in the core, so their moment and levels are left out. Its PAW file is pslibrary's, regenerated with an added f projector that was set by agreement with VASP.", "Tm's empty 4f level may really lie below the conduction band, and narrow the gap.", "The gap in r²SCAN+rVV10 is typically 20 to 30% too narrow, by our tests.", "With spin–orbit coupling a gap in r²SCAN+rVV10 is usually too narrow, so it needn't be nearer the real one than the gap without.", "The ground state's values with spin–orbit coupling are our DFT code's without it, plus the changes that VASP finds in r²SCAN, since our DFT code can't add it with our PAW files that hold 4f electrons in the core."], "caution": "Some of these results are doubtful; see the notes after them.", "values": {"net_doping_per_cm3": [1e+18, 1e+19, 1e+20, 1e+21], "seebeck_coefficient_microvolt_per_K": {"300 K": [-588, -390, -196, -52], "600 K": [-667, -469, -273, -105], "900 K": [-720, -522, -325, -148]}, "seebeck_coefficient_with_scattering_by_density_of_states_microvolt_per_K": {"300 K": [-562, -365, -174, -27], "600 K": [-632, -434, -238, -56], "900 K": [-669, -472, -274, -86]}, "seebeck_coefficient_by_axis_microvolt_per_K": {"a": {"300 K": [-595, -397, -203, -60], "600 K": [-680, -482, -286, -121], "900 K": [-739, -541, -345, -167]}, "c": {"300 K": [-580, -382, -188, -40], "600 K": [-650, -452, -255, -77], "900 K": [-691, -492, -295, -109]}}, "conductivity_over_relaxation_time_1e18_per_ohm_m_s": {"300 K": [0.036, 0.36, 3.6, 38], "600 K": [0.037, 0.37, 3.7, 37], "900 K": [0.037, 0.37, 3.7, 36]}, "conductivity_over_relaxation_time_by_axis_1e18_per_ohm_m_s": {"a": {"300 K": [0.027, 0.27, 2.8, 35], "600 K": [0.031, 0.31, 3.1, 35], "900 K": [0.033, 0.33, 3.3, 36]}, "c": {"300 K": [0.052, 0.52, 5.2, 46], "600 K": [0.049, 0.49, 4.9, 42], "900 K": [0.044, 0.44, 4.4, 36]}}, "undoped_seebeck_coefficient_microvolt_per_K": {"900 K": 363}, "undoped_seebeck_coefficient_with_scattering_by_density_of_states_microvolt_per_K": {"900 K": 850}, "undoped_seebeck_coefficient_by_axis_microvolt_per_K": {"a": {"900 K": 183}, "c": {"900 K": 516}}, "undoped_conductivity_over_relaxation_time_1e18_per_ohm_m_s": {"900 K": 0.0005}, "undoped_conductivity_over_relaxation_time_by_axis_1e18_per_ohm_m_s": {"a": {"900 K": 0.00034}, "c": {"900 K": 0.00082}}, "undoped_carriers_of_each_sign_per_cm3": {"900 K": 3800000000000000.0}, "fermi_level_above_the_conduction_band_bottom_eV": {"300 K": [-0.12, -0.06, 0.01, 0.19], "600 K": [-0.28, -0.16, -0.03, 0.17], "900 K": [-0.46, -0.28, -0.1, 0.15]}, "conductivity_mass_in_electron_masses": {"300 K": [0.79, 0.79, 0.78, 0.73], "600 K": [0.76, 0.76, 0.76, 0.75], "900 K": [0.77, 0.77, 0.77, 0.78]}, "seebeck_mass_in_electron_masses": {"300 K": [2.1, 2.1, 2.0, 1.7], "600 K": [1.9, 1.9, 1.9, 1.9], "900 K": [1.9, 1.9, 1.9, 2.0]}, "highest_power_factor_over_relaxation_time_1e10_W_per_m_K2_s": {"300 K": 15, "600 K": 41, "900 K": 79}, "doping_at_that_power_factor_per_cm3": {"300 K": 2e+20, "600 K": 1e+21, "900 K": 1e+21}, "seebeck_coefficient_at_that_power_factor_microvolt_per_K": {"300 K": -142, "600 K": -105, "900 K": -148}, "gap_of_these_bands_eV": 1.57}, "structure": {"cell": {"a": 4.073, "c": 23.109}, "sites": [["Tl", "3a", 0, 0, 0], ["Tm", "3b", 0, 0, 0.5], ["Se", "6c", 0, 0, 0.2342]], "relaxed_in": "r²SCAN+rVV10", "starting_structure": "a calculated one from the Materials Project"}, "ground_state": {"method": "r²SCAN+rVV10", "program": "our DFT code", "energy_above_hull_meV_per_atom": 0, "magnetic_order_without_4f_moments": "none"}, "notes_on_the_results": {"notes": ["The bands are r²SCAN's, corrected by a fit to HSE06's own levels at 58 k-points. Near the edges the fit misses a point that is left out of it by about 1 meV, on average.", "The bands have a gap of 1.57 eV, against a gap of 1.38 eV in r²SCAN. The 4f electrons of Tm are held in the core. That leaves out their moments, which would scatter the carriers, and their levels, which may lie in the gap and trap them.", "Within 0.3 eV of their bottom, the conduction bands have minima at the zone-boundary point k = (0, 0.5, 1) (3 valleys) and at the zone-boundary point k = (0, 0.5, 1) (3 valleys, 0.26 eV higher). Here k is in the reciprocal axes of the conventional cell. Valleys with a barrier of under 15 meV between them count as one.", "These bands leave out spin–orbit coupling, which our DFT code can't give with the PAW files that we made to hold 4f in the core. It would change the coefficient wherever it splits or moves a band's edge. In VASP's r²SCAN, the bands have a gap of 1.24 eV with it, and a gap of 1.38 eV without.", "The undoped values hang on the gap, and the coefficient above all on the assumption that electrons and holes have the same relaxation time. At 900 K they hold only for a perfect crystal, since a real one's defects can outnumber so few carriers. At 900 K the coefficient can be tens of μV/K off, since the sums count no state over 18 kT from the Fermi level. At 300 and 600 K the gap is too wide for the sums to give them.", "The highest power factor is sought among the dopings of 10¹⁷ to 10²¹ per cm³ that give the coefficient the carriers' own sign, and leave the Fermi level within 0.5 eV of the gap. At 600 and 900 K it is still rising at one of those limits.", "The remaining notes are on the crystal's structure and ground state.", "The ground state's band edges weren't searched for again with spin–orbit coupling, so its gap with that may be too wide."]}, "run_times": {"this_property": ["Our DFT code, r²SCAN single point, 2 runs (4 atoms): 5 s (100 k-points) and 7 s (392 k-points) on 4 vCPUs (AMD EPYC).", "Our DFT code, r²SCAN single point with band energies, 8 runs (4 atoms, 100 k-points): from 4 s (bands at 16 k-points) to 9 s (bands at 150 k-points) on 4 vCPUs (AMD EPYC), summing to 43 s.", "Gaussian-process model of a hybrid's correction to the bands, 3 runs: 1 s each on 4 vCPUs, summing to 3 s.", "Our DFT code, HSE06 single point with band energies, 2 runs (4 atoms, 64 k-points, light settings): 92 s (bands at 20 k-points) and 3.1 min (bands at 28 k-points) on 16 vCPUs (Intel Xeon).", "BoltzTraP2, band interpolation and Boltzmann transport (4 atoms, 3 bands, 244 irreducible k-points): 4 s on 4 vCPUs (AMD EPYC).", "BoltzTraP2, band interpolation and search for valleys (4 atoms, 3 bands, 244 irreducible k-points): 3 s on 4 vCPUs (AMD EPYC).", "Together these used 79 vCPU-minutes."]}}